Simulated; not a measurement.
{"subject": "A step of wet etching: the Hf–O bond of Hf(OH)₃–OHf(OH)₃, attacked in water by oxalic acid, with 3 further water molecules", "context": "The cluster is a free molecule that stands for one site of HfO₂, with no lattice to hold it. A metal starts with at most four neighbours here, fewer than it has in many solids, and so may react far more easily than its film. Its levels include its uptake of water, which is taken to be fast, so they aren't like for like with a nonmetal's. It can take up only the case's own few waters, which it shares with any second metal, so it may still have too few. The etchant is met in oxalic acid. Clusters and etchants are crossed systematically, so this needn't be a workable etch, and one step's rate isn't a film's etch rate.", "cluster_smiles": "[OH][Hf]([OH])([OH])[O:2][Hf:1]([OH])([OH])[OH]", "etchant_smiles": "[OH:3]C(=O)C(O)=O", "numbered_atoms": "1 is the centre, 2 leaves it, and 3 or an atom like it attacks. Protons on N, O, S and halogens are free to move, so the names are of the starting forms.", "total_charge": 0, "method": {"search": "A learned potential (OrbMol-v2), with a correction for the solvent that we fitted to DFT, searched at random for the complexes, intermediates and saddles, with protons passing directly or by way of the other molecules. It kept only paths on which the named etchant breaks the named bond, though a water may bind the centre too, and which leave the cluster's other bonds whole. So an attack by another of the molecules, on another bond or on a capping group may be faster. It also left out structures with a further bridge to a metal, which can be much lower. Most of that search ran on a quicker network that we taught to copy the potential, which then refined the lowest. A second search tried more of the waters on each metal, and other ways of sharing them and their protons, at the minima and saddles of the likelier paths, and a third did so again at those that then seemed to decide the barrier. DFT converged those that seemed clearly lower, and ωB97M-V chose among them. B3LYP-D4 binds each of a metal's ligands about 10 kJ/mol more weakly than ωB97M-V. That, and its liking for H₃O⁺, were then allowed for in choosing those forms, the paths and the side wells. All structures are closed shells, so no path by way of radicals, or of the solid's own electrons and holes, was searched.", "structures_and_vibrations": "B3LYP-D4 in PySCF, in a C-PCM continuum of water with SMD's radii (but at least 2 Å for metals), then converged the lowest candidates, followed each saddle downhill to both its ends by relaxations in short steps, and gave the vibrations, by differences of its forces. Its basis is def2-SVP on H to F, and def2-TZVP on heavier atoms without the main groups' f functions, with diffuse functions on N, chalcogens and halogens. Every structure, vibration and energy here is from DFT or beyond. ", "energies": "Final energies are single points by PySCF, in the def2-TZVPD basis with density fitting, in SMD's continuum of water at 25 °C, with SMD18's radii for Br and I and at least 2 Å for each metal. Elements past Kr have def2's scalar-relativistic core potentials, and there is no other relativity, no spin–orbit coupling and no counterpoise correction. The second continuum is C-PCM, with 1.2 times the van der Waals radii (1.32 Å for H, and at least 2.4 Å for metals) and no surface tensions. The values in a vacuum are on the same structures. There most ions with two or more negative charges don't bind their last electrons, which only the basis holds in. CCSD(T) is a composite estimate of its basis limit in a vacuum, with ωB97M-V's solvation energy added: Hartree–Fock in quadruple zeta, MP2's correlation extrapolated from triple and quadruple zeta (both by PySCF), and Psi4's DLPNO-CCSD(T) less its local MP2 in triple zeta, with its normal cut-offs, but for a tight one on pairs and looser ones on triples. The bases are jun-cc-pV(n+d)Z for H, B to F and Al to Cl, cc-pwCVnZ for the d block, and aug-cc-pwCVnZ less its highest diffuse shell for the heavier p block, with core potentials from Cu on. The d block's outer cores and the heavier p block's d shells are correlated, and other cores are frozen. On 14 small reactions of ours, the local approximation was 0.014 eV (0.6% of their mean size) from canonical CCSD(T) on average, and at most 0.04 eV (3%), and bound every complex a little too weakly.", "charges_and_bond_orders": "Charges, Wiberg's bond orders (both in intrinsic atomic orbitals) and frontier levels are ωB97M-V's in SMD. Atoms are numbered by their lines in that point's own structure, and angles are in degrees.", "free_energies": "A free energy adds to each method's energy the zero-point and thermal terms of a rigid rotor and harmonic oscillator, with Grimme's free-rotor entropy for soft modes, at 1 mol/L. Each state is the lowest arrangement that was found for it, with no symmetry number or entropy of conformers, so values are for one bond. Changes of conformer and of hydrogen bonds, the moves of protons away from an intermediate's centre or within the reactants' and products' complexes, and a metal's uptake of water are all taken to be fast.", "barriers_and_rates": "The barrier is the largest rise in free energy along the path, from the separate reactants, their complex, or any intermediate that is reached before that rise's top. B3LYP-D4, with estimated thermal terms, judges which minima off the path are so reached. But where such a minimum seemed deep enough to raise the barrier, and its way in lay within about 30 kJ/mol of that top, ωB97M-V at 25 °C settles it for all methods. Every method's barrier is along the path that is lowest by ωB97M-V, which needn't be its own lowest. Rates are Eyring's, with no tunnelling or recrossing. The continuum is that of pure water at 25 °C at every temperature, which is a rough stand-in for a hot or concentrated bath, and its own entropy is counted in the energy. Bringing molecules together costs a gas's entropy here, so a barrier from the separate reactants probably grows too fast with temperature, by roughly 15 kJ/mol in 100 K, and these rates give no reliable activation energy."}, "known_errors": "These calculations missed their check against measurements, in every method. On 31 measured rates of molecules in water, ωB97M-V's barriers are 13 kJ/mol (17%) off on average, which is over a hundredfold in rate. It orders 49 of 53 clearly different pairs of molecules' rates rightly, but its differences are about as far off as the measured ones are large. Against 19 etch rates of Si, Ge and their compounds, each taken as one site's barrier, it's 27 kJ/mol (30%) off, and orders only 16 of 21 clear pairs rightly, so it doesn't predict selectivities. Its 22 activation energies are 30 kJ/mol (51%) too low on average. No molecule tested an oxidation, fluoride's attack on Si, or any bond of Si or Ge but Si–O, and nothing tested HfO₂, ZrO₂, a low-k film or any III–V compound but AlN. For metals, ωB97M-V's barriers are 15 kJ/mol (29%) too low on average for eight exchanges on dissolved Al and Ga. Against nine etch rates of metals' oxides they are 44 (54%) too low, and order only 8 of 14 clear pairs rightly. In our own tests, three new searches in place of the one, with an earlier and less thorough way of following them up, moved 102 barriers by 4 kJ/mol (6%) on average, 13 of them by over 10, and by at most 26. Converging and vibrating the structures again in a triple-zeta basis on every atom moved 21 smaller cases' barriers by 1.2 kJ/mol (1.4%) on average, and by at most 4. The forces leave out the grid's response. Adding it, on a finer grid, moved 34 structures' free energies by 0.3 kJ/mol on average (0.4% of a typical barrier), and by at most 3.", "separate_reactants": {"about": "The zero of every level is the cluster alone at 1 mol/L, and the etchant together with its waters at 1 mol/L, each in the continuum. Its metal has taken up no more water there, so the other levels include any that it then binds.", "cluster": {"centre": "Hf6", "centre's_charge": 1.86, "centre's_neighbours": [{"atoms": "Hf6–O5", "group": "O(Hf), which leaves", "length_ang": 1.968, "bond_order": 0.92, "charge": -0.86, "hydrogen_bonds_accepted": 0}, {"atoms": "Hf6–O7", "group": "OH", "length_ang": 1.984, "bond_order": 0.88, "charge": -0.87, "hydrogen_bonds_accepted": 0, "angle_from_the_leaving_atom": 113}, {"atoms": "Hf6–O8", "group": "OH", "length_ang": 2.009, "bond_order": 0.8, "charge": -0.87, "hydrogen_bonds_accepted": 1, "angle_from_the_leaving_atom": 103}, {"atoms": "Hf6–O9", "group": "OH", "length_ang": 1.998, "bond_order": 0.85, "charge": -0.88, "hydrogen_bonds_accepted": 0, "angle_from_the_leaving_atom": 109}], "highest_filled_eV": -10.87, "lowest_empty_eV": 0.514}, "etchant_with_its_waters": {"molecules": "C₂H₂O₄ + 3 H₂O", "highest_filled_eV": -10.812, "imaginary_modes_counted_as_real_per_cm": ["71i"]}}, "mechanism": "binding first: the metal takes a new group, beside its waters or in place of one, and the bond breaks afterwards", "lowest_path_found": [{"point": "the reactants' complex", "molecules": "Hf₂H₁₄O₁₀²⁺ + C₂O₄²⁻", "free_energy_at_25_C_kJ_per_mol": {"ωB97M-V": -108.2, "PBE0-D3(BJ)": -91.9, "r²SCAN-D4": -106.8, "LC-ωPBE-D3(BJ)": -108.0, "ωB97M-V in C-PCM": -118.1}, "energy_without_thermal_terms_by_ωB97M-V_kJ_per_mol": -191.7, "centre": "Hf6", "centre's_charge": 1.75, "centre's_neighbours": [{"atoms": "Hf6–O5", "group": "OH(Hf), which leaves", "length_ang": 2.165, "bond_order": 0.47, "charge": -0.8, "hydrogen_bonds_accepted": 0}, {"atoms": "Hf6–O7", "group": "OH", "length_ang": 1.982, "bond_order": 0.91, "charge": -0.85, "hydrogen_bonds_accepted": 0, "angle_from_the_leaving_atom": 92}, {"atoms": "Hf6–O8", "group": "OH₂", "length_ang": 2.279, "bond_order": 0.34, "charge": -0.71, "hydrogen_bonds_accepted": 0, "angle_from_the_leaving_atom": 80}, {"atoms": "Hf6–O9", "group": "OH₂", "length_ang": 2.19, "bond_order": 0.45, "charge": -0.7, "hydrogen_bonds_accepted": 0, "angle_from_the_leaving_atom": 90}, {"atoms": "Hf6–O16", "group": "OH₂", "length_ang": 2.21, "bond_order": 0.42, "charge": -0.7, "hydrogen_bonds_accepted": 0, "angle_from_the_leaving_atom": 79}, {"atoms": "Hf6–O18", "group": "OH", "length_ang": 1.961, "bond_order": 0.98, "charge": -0.8, "hydrogen_bonds_accepted": 0, "angle_from_the_leaving_atom": 164}]}, {"point": "saddle 1", "what": "Between the two ends of its descents, Hf6–O15 forms.", "unstable_mode_per_cm": "67i", "that_mode_mostly_changes": ["Hf6–O15"], "free_energy_at_25_C_kJ_per_mol": {"ωB97M-V": -109.9, "PBE0-D3(BJ)": -87.4, "r²SCAN-D4": -104.5, "LC-ωPBE-D3(BJ)": -109.1, "ωB97M-V in C-PCM": -130.4}, "energy_without_thermal_terms_by_ωB97M-V_kJ_per_mol": -189.8, "note": "By ωB97M-V, with the thermal terms, it lies under a neighbouring minimum, and so is no barrier from that side.", "centre": "Hf6", "centre's_charge": 1.8, "centre's_neighbours": [{"atoms": "Hf6–O5", "group": "OH(Hf), which leaves", "length_ang": 2.127, "bond_order": 0.53, "charge": -0.81, "hydrogen_bonds_accepted": 0}, {"atoms": "Hf6–O7", "group": "OH", "length_ang": 2.053, "bond_order": 0.69, "charge": -0.84, "hydrogen_bonds_accepted": 1, "angle_from_the_leaving_atom": 135}, {"atoms": "Hf6–O9", "group": "OH", "length_ang": 1.966, "bond_order": 0.95, "charge": -0.82, "hydrogen_bonds_accepted": 0, "angle_from_the_leaving_atom": 90}, {"atoms": "Hf6–O15", "group": "O(C)", "length_ang": 3.184, "bond_order": 0.05, "charge": -0.63, "hydrogen_bonds_accepted": 1, "angle_from_the_leaving_atom": 71}, {"atoms": "Hf6–O17", "group": "OH₂", "length_ang": 2.226, "bond_order": 0.39, "charge": -0.71, "hydrogen_bonds_accepted": 0, "angle_from_the_leaving_atom": 82}, {"atoms": "Hf6–O18", "group": "OH", "length_ang": 1.983, "bond_order": 0.91, "charge": -0.84, "hydrogen_bonds_accepted": 0, "angle_from_the_leaving_atom": 112}], "other_imaginary_modes_counted_as_real_per_cm": ["19i"]}, {"point": "intermediate 1", "what": "an intermediate with the bond whole, and a new group other than water on the metal", "molecules": "Hf₂C₂H₁₄O₁₄", "free_energy_at_25_C_kJ_per_mol": {"ωB97M-V": -156.9, "PBE0-D3(BJ)": -129.1, "r²SCAN-D4": -145.5, "LC-ωPBE-D3(BJ)": -154.3, "ωB97M-V in C-PCM": -189.4}, "energy_without_thermal_terms_by_ωB97M-V_kJ_per_mol": -230.7, "centre": "Hf6", "centre's_charge": 1.73, "centre's_neighbours": [{"atoms": "Hf6–O5", "group": "OH(Hf), which leaves", "length_ang": 2.15, "bond_order": 0.49, "charge": -0.82, "hydrogen_bonds_accepted": 0}, {"atoms": "Hf6–O3", "group": "OH₂", "length_ang": 2.288, "bond_order": 0.34, "charge": -0.72, "hydrogen_bonds_accepted": 0, "angle_from_the_leaving_atom": 81}, {"atoms": "Hf6–O9", "group": "OH", "length_ang": 1.996, "bond_order": 0.89, "charge": -0.84, "hydrogen_bonds_accepted": 0, "angle_from_the_leaving_atom": 163}, {"atoms": "Hf6–O10", "group": "O(C)", "length_ang": 2.091, "bond_order": 0.58, "charge": -0.6, "hydrogen_bonds_accepted": 0, "angle_from_the_leaving_atom": 88}, {"atoms": "Hf6–O17", "group": "OH", "length_ang": 1.998, "bond_order": 0.87, "charge": -0.85, "hydrogen_bonds_accepted": 0, "angle_from_the_leaving_atom": 96}, {"atoms": "Hf6–O18", "group": "OH₂", "length_ang": 2.218, "bond_order": 0.4, "charge": -0.71, "hydrogen_bonds_accepted": 0, "angle_from_the_leaving_atom": 82}]}, {"point": "saddle 2", "what": "Between the two ends of its descents, Hf6–O15 forms.", "unstable_mode_per_cm": "83i", "that_mode_mostly_changes": ["Hf6–O15"], "free_energy_at_25_C_kJ_per_mol": {"ωB97M-V": -132.7, "PBE0-D3(BJ)": -100.0, "r²SCAN-D4": -116.4, "LC-ωPBE-D3(BJ)": -128.6, "ωB97M-V in C-PCM": -156.7}, "energy_without_thermal_terms_by_ωB97M-V_kJ_per_mol": -207.8, "centre": "Hf6", "centre's_charge": 1.77, "centre's_neighbours": [{"atoms": "Hf6–O5", "group": "OH(Hf), which leaves", "length_ang": 2.091, "bond_order": 0.59, "charge": -0.79, "hydrogen_bonds_accepted": 0}, {"atoms": "Hf6–O3", "group": "OH₂", "length_ang": 2.285, "bond_order": 0.34, "charge": -0.73, "hydrogen_bonds_accepted": 0, "angle_from_the_leaving_atom": 85}, {"atoms": "Hf6–O9", "group": "OH", "length_ang": 1.991, "bond_order": 0.89, "charge": -0.85, "hydrogen_bonds_accepted": 0, "angle_from_the_leaving_atom": 99}, {"atoms": "Hf6–O10", "group": "O(C)", "length_ang": 2.121, "bond_order": 0.52, "charge": -0.62, "hydrogen_bonds_accepted": 0, "angle_from_the_leaving_atom": 105}, {"atoms": "Hf6–O15", "group": "O(C)", "length_ang": 3.117, "bond_order": 0.06, "charge": -0.7, "hydrogen_bonds_accepted": 1, "angle_from_the_leaving_atom": 57}, {"atoms": "Hf6–O17", "group": "OH₂", "length_ang": 2.287, "bond_order": 0.34, "charge": -0.68, "hydrogen_bonds_accepted": 0, "angle_from_the_leaving_atom": 166}, {"atoms": "Hf6–O18", "group": "OH", "length_ang": 2.033, "bond_order": 0.76, "charge": -0.82, "hydrogen_bonds_accepted": 1, "angle_from_the_leaving_atom": 91}]}, {"point": "intermediate 2", "what": "an intermediate with the bond whole, and a new group other than water on the metal", "molecules": "Hf₂C₂H₁₂O₁₃ + H₂O", "free_energy_at_25_C_kJ_per_mol": {"ωB97M-V": -184.8, "PBE0-D3(BJ)": -156.8, "r²SCAN-D4": -171.3, "LC-ωPBE-D3(BJ)": -182.2, "ωB97M-V in C-PCM": -219.9}, "energy_without_thermal_terms_by_ωB97M-V_kJ_per_mol": -267.1, "centre": "Hf6", "centre's_charge": 1.75, "centre's_neighbours": [{"atoms": "Hf6–O5", "group": "OH(Hf), which leaves", "length_ang": 2.127, "bond_order": 0.53, "charge": -0.8, "hydrogen_bonds_accepted": 0}, {"atoms": "Hf6–O7", "group": "OH₂", "length_ang": 2.263, "bond_order": 0.36, "charge": -0.73, "hydrogen_bonds_accepted": 0, "angle_from_the_leaving_atom": 81}, {"atoms": "Hf6–O8", "group": "OH", "length_ang": 2.028, "bond_order": 0.77, "charge": -0.84, "hydrogen_bonds_accepted": 1, "angle_from_the_leaving_atom": 90}, {"atoms": "Hf6–O9", "group": "OH", "length_ang": 1.952, "bond_order": 1.0, "charge": -0.8, "hydrogen_bonds_accepted": 0, "angle_from_the_leaving_atom": 105}, {"atoms": "Hf6–O10", "group": "O(C)", "length_ang": 2.167, "bond_order": 0.48, "charge": -0.63, "hydrogen_bonds_accepted": 0, "angle_from_the_leaving_atom": 159}, {"atoms": "Hf6–O15", "group": "O(C)", "length_ang": 2.207, "bond_order": 0.39, "charge": -0.61, "hydrogen_bonds_accepted": 1, "angle_from_the_leaving_atom": 89}]}, {"point": "saddle 3", "what": "Between the two ends of its descents, Hf6–O5 breaks.", "unstable_mode_per_cm": "70i", "that_mode_mostly_changes": ["O5–Hf6"], "free_energy_at_25_C_kJ_per_mol": {"ωB97M-V": -133.0, "PBE0-D3(BJ)": -103.1, "r²SCAN-D4": -123.1, "LC-ωPBE-D3(BJ)": -128.2, "ωB97M-V in C-PCM": -165.4}, "energy_without_thermal_terms_by_ωB97M-V_kJ_per_mol": -216.2, "centre": "Hf6", "centre's_charge": 1.74, "centre's_neighbours": [{"atoms": "Hf6–O5", "group": "OH(Hf), which leaves", "length_ang": 2.972, "bond_order": 0.1, "charge": -0.81, "hydrogen_bonds_accepted": 1}, {"atoms": "Hf6–O7", "group": "OH", "length_ang": 2.09, "bond_order": 0.61, "charge": -0.84, "hydrogen_bonds_accepted": 1, "angle_from_the_leaving_atom": 78}, {"atoms": "Hf6–O8", "group": "OH", "length_ang": 2.011, "bond_order": 0.85, "charge": -0.86, "hydrogen_bonds_accepted": 0, "angle_from_the_leaving_atom": 136}, {"atoms": "Hf6–O9", "group": "OH", "length_ang": 2.018, "bond_order": 0.81, "charge": -0.88, "hydrogen_bonds_accepted": 0, "angle_from_the_leaving_atom": 75}, {"atoms": "Hf6–O10", "group": "O(C)", "length_ang": 2.183, "bond_order": 0.47, "charge": -0.62, "hydrogen_bonds_accepted": 0, "angle_from_the_leaving_atom": 144}, {"atoms": "Hf6–O15", "group": "O(C)", "length_ang": 2.245, "bond_order": 0.38, "charge": -0.61, "hydrogen_bonds_accepted": 1, "angle_from_the_leaving_atom": 74}, {"atoms": "Hf6–O16", "group": "OH₂", "length_ang": 2.3, "bond_order": 0.33, "charge": -0.71, "hydrogen_bonds_accepted": 0, "angle_from_the_leaving_atom": 57}]}, {"point": "the products' complex", "molecules": "HfC₂H₅O₈⁻ + HfH₉O₆⁺", "free_energy_at_25_C_kJ_per_mol": {"ωB97M-V": -168.7, "PBE0-D3(BJ)": -141.0, "r²SCAN-D4": -155.8, "LC-ωPBE-D3(BJ)": -167.1, "ωB97M-V in C-PCM": -207.0}, "energy_without_thermal_terms_by_ωB97M-V_kJ_per_mol": -238.3, "centre": "Hf6", "centre's_charge": 1.75, "centre's_neighbours": [{"atoms": "Hf6–O5", "group": "OH₂(Hf), which leaves", "length_ang": 3.927, "bond_order": 0, "charge": -0.71, "hydrogen_bonds_accepted": 0}, {"atoms": "Hf6–O7", "group": "OH", "length_ang": 2.052, "bond_order": 0.7, "charge": -0.83, "hydrogen_bonds_accepted": 1}, {"atoms": "Hf6–O8", "group": "OH", "length_ang": 2.024, "bond_order": 0.77, "charge": -0.81, "hydrogen_bonds_accepted": 1}, {"atoms": "Hf6–O9", "group": "OH", "length_ang": 1.981, "bond_order": 0.92, "charge": -0.83, "hydrogen_bonds_accepted": 0}, {"atoms": "Hf6–O10", "group": "O(C)", "length_ang": 2.187, "bond_order": 0.44, "charge": -0.64, "hydrogen_bonds_accepted": 0}, {"atoms": "Hf6–O15", "group": "O(C)", "length_ang": 2.207, "bond_order": 0.4, "charge": -0.61, "hydrogen_bonds_accepted": 1}, {"atoms": "Hf6–O18", "group": "OH₂", "length_ang": 2.315, "bond_order": 0.31, "charge": -0.69, "hydrogen_bonds_accepted": 0}]}], "barrier": {"at_25_C_kJ_per_mol": {"ωB97M-V": 53.4, "PBE0-D3(BJ)": 57.9, "r²SCAN-D4": 53.2, "LC-ωPBE-D3(BJ)": 54.0, "ωB97M-V in C-PCM": 54.5}, "range_over_the_methods_kJ_per_mol": 4.7, "that_range_as_percent_of_ωB97M-V's_barrier": 9, "by_ωB97M-V_it_runs": "from intermediate 3, a side well that is reached more easily than that top, to saddle 3", "its_parts_by_ωB97M-V_kJ_per_mol": {"energy_in_a_vacuum": 34.5, "the_continuum": 16.3, "zero_point_energy": -2.7, "thermal_enthalpy": -3.5, "minus_T_times_entropy": 8.9}, "the_same_rise_by_the_structures'_B3LYP-D4_kJ_per_mol": 60.7}, "rates": [{"celsius": 25, "barrier_by_ωB97M-V_kJ_per_mol": 53.4, "log10_of_the_rate_per_second_with_1_mol_per_L_of_etchant": {"ωB97M-V": 3.4, "PBE0-D3(BJ)": 2.6, "r²SCAN-D4": 3.5, "LC-ωPBE-D3(BJ)": 3.3, "ωB97M-V in C-PCM": 3.2}}, {"celsius": 80, "barrier_by_ωB97M-V_kJ_per_mol": 54.7, "log10_of_the_rate_per_second_with_1_mol_per_L_of_etchant": {"ωB97M-V": 4.8, "PBE0-D3(BJ)": 4.1, "r²SCAN-D4": 4.8, "LC-ωPBE-D3(BJ)": 4.7, "ωB97M-V in C-PCM": 4.7}}], "other_minima": [{"point": "intermediate 3", "what": "an intermediate with the bond whole, and a new group other than water on the metal", "molecules": "Hf₂C₂H₁₂O₁₃ + H₂O", "free_energy_at_25_C_kJ_per_mol": {"ωB97M-V": -186.5, "PBE0-D3(BJ)": -161.1, "r²SCAN-D4": -176.3, "LC-ωPBE-D3(BJ)": -182.0, "ωB97M-V in C-PCM": -216.6}, "energy_without_thermal_terms_by_ωB97M-V_kJ_per_mol": -267.0, "centre": "Hf6", "centre's_charge": 1.71, "centre's_neighbours": [{"atoms": "Hf6–O5", "group": "O(Hf), which leaves", "length_ang": 1.993, "bond_order": 0.85, "charge": -0.81, "hydrogen_bonds_accepted": 0}, {"atoms": "Hf6–O7", "group": "OH₂", "length_ang": 2.293, "bond_order": 0.33, "charge": -0.72, "hydrogen_bonds_accepted": 0, "angle_from_the_leaving_atom": 84}, {"atoms": "Hf6–O8", "group": "OH", "length_ang": 2.006, "bond_order": 0.85, "charge": -0.86, "hydrogen_bonds_accepted": 0, "angle_from_the_leaving_atom": 103}, {"atoms": "Hf6–O9", "group": "OH", "length_ang": 2.043, "bond_order": 0.73, "charge": -0.85, "hydrogen_bonds_accepted": 1, "angle_from_the_leaving_atom": 94}, {"atoms": "Hf6–O10", "group": "O(C)", "length_ang": 2.209, "bond_order": 0.41, "charge": -0.65, "hydrogen_bonds_accepted": 0, "angle_from_the_leaving_atom": 161}, {"atoms": "Hf6–O15", "group": "O(C)", "length_ang": 2.242, "bond_order": 0.36, "charge": -0.61, "hydrogen_bonds_accepted": 1, "angle_from_the_leaving_atom": 93}]}], "ways_into_side_wells": [{"from": "intermediate 2", "to": "intermediate 3", "point": "saddle 4", "what": "Between the two ends of its descents, H26 moves from O16 to O18 and H27 moves from O5 to O16.", "unstable_mode_per_cm": "431i", "that_mode_mostly_changes": ["O5–H27", "O18–H26", "O16–H27"], "free_energy_at_25_C_kJ_per_mol": {"ωB97M-V": -149.9, "PBE0-D3(BJ)": -128.7, "r²SCAN-D4": -148.4, "LC-ωPBE-D3(BJ)": -149.5, "ωB97M-V in C-PCM": -184.7}, "energy_without_thermal_terms_by_ωB97M-V_kJ_per_mol": -219.7, "centre": "Hf6", "centre's_charge": 1.73, "centre's_neighbours": [{"atoms": "Hf6–O5", "group": "O(Hf), which leaves", "length_ang": 1.992, "bond_order": 0.84, "charge": -0.84, "hydrogen_bonds_accepted": 1}, {"atoms": "Hf6–O7", "group": "OH", "length_ang": 2.041, "bond_order": 0.72, "charge": -0.84, "hydrogen_bonds_accepted": 1, "angle_from_the_leaving_atom": 97}, {"atoms": "Hf6–O8", "group": "OH₂", "length_ang": 2.337, "bond_order": 0.29, "charge": -0.7, "hydrogen_bonds_accepted": 0, "angle_from_the_leaving_atom": 178}, {"atoms": "Hf6–O9", "group": "OH", "length_ang": 2.041, "bond_order": 0.73, "charge": -0.84, "hydrogen_bonds_accepted": 1, "angle_from_the_leaving_atom": 93}, {"atoms": "Hf6–O10", "group": "O(C)", "length_ang": 2.192, "bond_order": 0.44, "charge": -0.64, "hydrogen_bonds_accepted": 0, "angle_from_the_leaving_atom": 97}, {"atoms": "Hf6–O15", "group": "O(C)", "length_ang": 2.176, "bond_order": 0.47, "charge": -0.63, "hydrogen_bonds_accepted": 0, "angle_from_the_leaving_atom": 97}], "other_changing_bonds": [{"atoms": "O5–H27", "length_ang": 1.381, "bond_order": 0.26}, {"atoms": "O16–H26", "length_ang": 1.077, "bond_order": 0.57}, {"atoms": "O16–H27", "length_ang": 1.097, "bond_order": 0.55}, {"atoms": "O18–H26", "length_ang": 1.414, "bond_order": 0.26}]}], "net_reaction": {"about": "That bond's reaction with the neutral reagent, between separate molecules in the continuum with no explicit water, each at 1 mol/L but for water, which is pure. Against eight measured equilibria, ωB97M-V's net reactions are 28 kJ/mol (109%) too favourable for the four in which HF replaces a borate's OH, and 6 (47%) off on average for the rest.", "smiles": "O=C(O)C(=O)O + [OH][Hf]([OH])([OH])[O][Hf]([OH])([OH])[OH] >> O=C(O)C(=O)[O][Hf]([OH])([OH])[OH] + [OH][Hf]([OH])([OH])[OH]", "free_energy_at_25_C_kJ_per_mol": {"ωB97M-V": -2.2, "PBE0-D3(BJ)": -3.9, "r²SCAN-D4": -1.6, "LC-ωPBE-D3(BJ)": -5.6, "CCSD(T)": 4.8, "ωB97M-V in C-PCM": 10.7}, "energy_without_thermal_terms_by_ωB97M-V_kJ_per_mol": 8.0}, "other_saddles_or_held_points": {"about": "These are the structures' own B3LYP-D4 energies, with no thermal terms, above the reactants' complex. None is on the paths above.", "list": [{"between": ["intermediate 2", "an intermediate with the bond whole, and a new group other than water on the metal"], "is_a_saddle": true, "energy_kJ_per_mol": 2.7, "changing_bonds_ang": ["O–H 1.30", "O–H 1.56", "O–H 1.03", "O–H 1.14"]}]}, "starts_in_the_search": 6421, "series": ["M(OH)₃–OM(OH)₃, in which what changes is the element M", "Hf(OH)₃ bound to a metal through O, in which what changes is the group that leaves", "Hf(OH)₃–OHf(OH)₃ with each etchant"], "structures_ang": {"the separate cluster": ["O -1.800 1.002 2.934", "Hf -0.548 -0.175 1.911", "O -1.511 -1.560 0.855", "O 0.728 -0.978 3.224", "O 0.408 0.819 0.498", "Hf 0.603 0.547 -1.441", "O 2.437 0.015 -1.981", "O -0.698 -0.933 -1.832", "O 0.066 2.229 -2.377", "H -2.575 1.449 2.565", "H -1.360 -1.530 -0.115", "H 1.362 -1.684 3.034", "H 3.184 -0.222 -1.414", "H -0.691 -1.492 -2.621", "H 0.396 2.512 -3.241"], "the reactants' complex": ["O 0.827 2.826 -1.436", "Hf 0.129 1.084 -2.256", "O -1.848 1.266 -2.321", "O 0.785 1.411 -4.090", "O 0.332 0.328 -0.293", "Hf -0.715 0.932 1.504", "O -2.290 1.537 0.463", "O 1.040 -0.183 2.437", "O -1.593 -1.066 1.682", "O 0.519 -3.010 -0.985", "C 0.949 -2.792 0.175", "O 1.708 -1.831 0.501", "C 0.494 -3.735 1.303", "O 1.041 -4.851 1.392", "O -0.417 -3.285 2.068", "O 0.522 2.721 1.112", "O 0.632 -1.032 -2.666", "O -1.173 1.612 3.285", "H 0.996 3.629 -1.949", "H -2.376 1.631 -3.046", "H 1.485 1.183 -4.713", "H -2.330 1.458 -0.513", "H 1.395 -0.933 1.879", "H -1.081 -1.954 1.825", "H 0.937 -0.514 3.343", "H -2.392 -1.262 1.169", "H 0.685 2.896 0.118", "H 0.278 3.560 1.534", "H 0.918 -1.340 -3.538", "H 0.628 -1.817 -2.018", "H -1.050 1.945 4.180", "H 0.967 -0.416 -0.148"], "saddle 1": ["O 0.641 0.516 4.179", "Hf 0.823 0.819 2.207", "O -0.313 2.505 1.879", "O 2.645 1.632 2.358", "O 1.083 0.611 0.035", "Hf 0.074 0.971 -1.802", "O -1.615 0.239 -2.711", "O -1.198 -0.160 1.876", "O 1.216 -0.367 -2.679", "O -1.449 -2.332 -2.937", "C -0.835 -3.058 -2.032", "O -0.531 -4.221 -2.238", "C -0.542 -2.385 -0.658", "O 0.443 -2.809 -0.015", "O -1.340 -1.471 -0.329", "O 1.395 -1.356 1.981", "O -1.301 2.096 -0.460", "O 0.675 2.651 -2.668", "H 0.124 -0.114 4.696", "H 0.093 3.379 1.976", "H 3.175 2.006 1.642", "H -2.492 0.540 -2.430", "H -1.971 0.424 1.890", "H -1.259 -0.708 1.024", "H 1.905 0.132 -0.159", "H 1.570 -1.263 -2.679", "H 1.366 -1.899 2.784", "H 1.003 -1.911 1.235", "H -0.970 2.328 0.480", "H -2.232 1.834 -0.388", "H 1.375 2.703 -3.334", "H -1.556 -1.332 -2.725"], "intermediate 1": ["O -2.443 1.592 -2.711", "Hf -1.144 1.034 -1.334", "O 2.130 -0.679 -0.756", "O -2.280 -0.942 -1.311", "O -0.321 0.207 0.472", "Hf 1.636 0.063 1.351", "O -2.755 1.694 0.187", "O -0.157 2.792 -0.971", "O 3.616 0.021 1.593", "O 1.212 -1.932 1.811", "C 0.656 -3.087 1.673", "O 1.046 -4.110 2.235", "C -0.583 -3.159 0.729", "O -1.411 -2.197 0.816", "O -0.672 -4.146 -0.019", "O 0.346 0.209 -2.432", "O 1.111 0.742 3.154", "O 1.823 2.106 0.510", "H -3.336 1.586 -3.070", "H 3.035 -0.567 -1.084", "H -3.241 -0.929 -1.440", "H -2.714 1.328 1.086", "H -0.606 3.603 -0.696", "H 1.070 2.465 -0.083", "H -0.778 -0.629 0.753", "H 4.377 -0.069 1.006", "H 0.313 -0.064 -3.359", "H -2.083 -1.564 -0.549", "H 1.674 0.983 3.902", "H 1.502 -0.380 -1.488", "H 2.666 2.350 0.099", "H -3.690 1.681 -0.074"], "saddle 2": ["O -2.509 2.048 -2.909", "Hf -1.618 0.920 -1.566", "O 1.685 -0.867 -1.133", "O -2.901 -0.624 -1.516", "O -0.693 0.201 0.259", "Hf 1.245 -0.113 0.979", "O -2.907 2.044 0.000", "O -0.182 2.631 -1.098", "O 0.972 0.389 2.886", "O 1.387 -2.202 1.315", "C 0.678 -3.238 1.611", "O 1.136 -4.375 1.714", "C -0.858 -2.986 1.849", "O -1.583 -3.993 1.964", "O -1.217 -1.779 1.915", "O -0.151 0.059 -2.706", "O 3.501 -0.400 1.218", "O 1.835 1.710 0.298", "H -2.926 2.817 -3.310", "H 1.004 -0.540 -1.815", "H -2.823 -1.395 -0.938", "H -3.173 2.955 -0.209", "H 0.110 3.160 -1.857", "H 0.646 2.363 -0.586", "H -1.213 -0.475 0.758", "H 0.624 -0.170 3.593", "H 0.199 0.494 -3.497", "H 3.816 -1.159 1.736", "H 4.045 0.362 1.479", "H 1.760 -1.827 -1.247", "H 2.688 1.929 -0.100", "H -2.578 2.062 0.913"], "intermediate 2": ["O 0.017 -3.401 -2.182", "Hf 0.419 -1.477 -1.785", "O 1.521 -1.121 -3.410", "O 2.333 -1.930 -0.645", "O 0.751 0.485 -0.849", "Hf -0.221 1.861 0.449", "O -1.940 1.439 -0.961", "O 1.350 1.750 1.727", "O 0.110 3.612 -0.347", "O -1.708 2.634 1.822", "C -2.403 1.855 2.581", "O -3.257 2.204 3.388", "C -2.062 0.341 2.387", "O -2.652 -0.531 3.011", "O -1.120 0.154 1.522", "O -1.367 -0.642 -2.353", "O -0.337 -2.024 0.289", "O 2.650 -0.646 1.635", "H -0.429 -4.059 -1.634", "H 2.335 -1.523 -3.739", "H 3.161 -1.829 -1.139", "H -2.220 2.171 -1.531", "H 1.972 2.478 1.868", "H -0.691 -1.275 0.847", "H -0.962 -2.762 0.360", "H 2.458 -1.447 0.233", "H 1.707 0.658 -0.827", "H -2.110 -1.196 -2.632", "H 2.170 0.224 1.685", "H -1.796 0.624 -1.561", "H 0.005 4.536 -0.594", "H 2.320 -1.162 2.386"], "saddle 3": ["O -0.100 2.034 3.533", "Hf -1.136 0.626 2.036", "O -2.773 1.732 1.985", "O -0.160 2.141 0.628", "O -1.458 -0.564 0.401", "Hf 0.406 -1.427 -1.747", "O 1.625 -1.478 -0.050", "O 0.831 -3.158 -2.679", "O -1.294 -0.904 -2.702", "O 1.862 -0.727 -3.215", "C 2.245 0.500 -3.281", "O 3.052 0.963 -4.082", "C 1.577 1.413 -2.210", "O 1.839 2.610 -2.139", "O 0.757 0.770 -1.448", "O -0.827 -2.894 -0.474", "O 0.939 -0.146 1.960", "O -1.667 -0.563 3.549", "H -0.547 2.191 4.381", "H -3.104 2.554 1.604", "H -0.721 2.872 0.326", "H 1.909 -2.356 0.245", "H 1.428 -3.181 -3.439", "H 1.257 -0.694 1.129", "H 1.681 0.396 2.268", "H 0.201 2.902 3.216", "H 0.191 1.688 -0.193", "H -1.282 -2.203 0.086", "H -1.164 -1.272 3.972", "H -1.524 -3.371 -0.952", "H -1.865 -0.148 -2.513", "H -2.175 -0.304 -0.196"], "the products' complex": ["O -3.447 2.514 0.531", "Hf -2.484 1.396 -0.832", "O -4.047 0.533 -1.746", "O -2.093 2.823 -2.189", "O -1.041 0.082 -1.946", "Hf 1.357 -1.658 0.633", "O -0.255 -1.148 1.796", "O 0.203 -1.978 -1.000", "O 1.809 -3.506 1.187", "O 3.248 -1.439 -0.443", "C 3.626 -0.305 -0.919", "O 4.659 -0.087 -1.546", "C 2.615 0.853 -0.632", "O 2.813 1.989 -1.040", "O 1.592 0.460 0.057", "O -2.380 -0.340 0.591", "O -0.591 1.947 0.312", "O 2.646 -0.916 2.407", "H -3.711 2.238 1.419", "H -4.965 0.504 -1.445", "H -1.325 3.410 -2.207", "H -0.159 -0.733 2.665", "H 0.026 -2.824 -1.434", "H 0.250 1.418 0.226", "H -0.676 2.196 1.245", "H 2.643 0.037 2.598", "H -0.450 0.493 -2.596", "H -2.889 -1.132 0.363", "H 2.543 -1.364 3.263", "H -1.537 -0.651 1.078", "H 2.591 -4.071 1.192", "H -0.570 -0.742 -1.586"], "intermediate 3": ["O -1.872 1.530 1.206", "Hf 0.165 1.462 1.410", "O 2.381 1.434 1.014", "O 0.398 1.848 3.358", "O 0.214 -0.494 1.381", "Hf -0.464 -1.962 0.217", "O -2.489 -0.933 0.528", "O -0.936 -3.413 1.520", "O 1.396 -2.571 -0.370", "O -1.568 -3.011 -1.383", "C -1.747 -2.486 -2.543", "O -2.334 -3.001 -3.492", "C -1.131 -1.054 -2.681", "O -1.242 -0.414 -3.721", "O -0.528 -0.664 -1.610", "O 3.121 -0.517 -0.561", "O 0.182 1.745 -0.851", "O 0.431 3.744 1.122", "H -3.139 -0.988 -0.190", "H 2.822 2.248 0.725", "H 0.464 2.700 3.810", "H -2.375 0.046 0.751", "H -1.478 -4.201 1.390", "H 1.020 2.021 -1.255", "H 1.544 -3.283 -1.008", "H 0.235 4.351 1.855", "H 4.003 -0.861 -0.355", "H -2.357 2.267 0.809", "H -0.076 0.883 -1.293", "H 2.702 0.687 0.410", "H 2.507 -1.303 -0.498", "H 0.150 4.191 0.307"], "saddle 4": ["O -1.921 -2.963 -0.353", "Hf -0.025 -2.393 -0.007", "O 2.055 -1.589 0.571", "O 0.710 -4.101 0.752", "O -0.313 -0.364 -0.472", "Hf -0.127 1.351 0.522", "O -1.034 0.748 2.249", "O 0.133 3.405 1.606", "O 1.823 0.977 0.990", "O -1.986 2.268 -0.190", "C -1.981 3.040 -1.221", "O -2.958 3.592 -1.719", "C -0.553 3.236 -1.834", "O -0.384 3.942 -2.824", "O 0.364 2.593 -1.195", "O 0.179 -0.431 -2.873", "O -0.578 -1.817 2.116", "O 0.647 -2.664 -1.981", "H 0.649 4.091 1.152", "H 2.097 -0.604 0.779", "H 1.475 -4.382 1.268", "H 2.550 -2.053 1.263", "H 0.450 3.394 2.524", "H -0.806 -0.844 2.272", "H 2.503 1.576 1.326", "H 0.440 -1.460 -2.693", "H -0.106 -0.237 -1.832", "H -2.333 -3.785 -0.055", "H 0.029 -2.085 2.823", "H -0.626 -0.412 -3.419", "H -1.875 1.059 2.611", "H 1.500 -3.085 -2.158"]}, "run_times": ["search by a learned potential (OrbMol-v2) plus a model of solvation (32 atoms): 796 s on 32 vCPUs (AMD EPYC).", "convergence of saddles, with the descents to their ends, by B3LYP-D4 in C-PCM water, in PySCF, 14 runs (32 atoms): 1,081 to 2,888 s each on 16 vCPUs (AMD EPYC, Intel Xeon).", "relaxation of the lowest candidates by B3LYP-D4 in C-PCM water, in PySCF, 14 runs (32 atoms): 398 to 1,713 s each on 16 vCPUs (AMD EPYC, Intel Xeon).", "search by a learned potential (OrbMol-v2) plus a model of solvation, 6 runs (14 to 32 atoms): 90 to 2,560 s each on 16 vCPUs (AMD EPYC).", "vibrations by B3LYP-D4 in C-PCM water, in PySCF, 11 runs (32 atoms): 1,511 to 3,805 s each on 32 vCPUs (AMD EPYC).", "def2-TZVPD single points in PySCF, in four functionals in SMD water, and in ωB97M-V also in C-PCM and a vacuum, 21 runs (32 atoms): 1,569 to 2,538 s each on 8 vCPUs (AMD EPYC, Intel Xeon).", "relaxation of the lowest candidates by B3LYP-D4 in C-PCM water, in PySCF, 2 runs (14 to 15 atoms): 345 to 427 s each on 8 vCPUs (AMD EPYC).", "vibrations by B3LYP-D4 in C-PCM water, in PySCF, 4 runs (14 to 17 atoms): 163 to 311 s each on 16 vCPUs (AMD EPYC).", "relaxation of the lowest candidates by B3LYP-D4 in C-PCM water, in PySCF, 5 runs (8 to 17 atoms): 131 to 302 s each on 4 vCPUs (AMD EPYC).", "def2-TZVPD single points in PySCF, in four functionals in SMD water, and in ωB97M-V also in C-PCM and a vacuum, 6 runs (8 to 17 atoms): 79 to 422 s each on 4 vCPUs (AMD EPYC, Intel Xeon).", "search by a learned potential (OrbMol-v2) plus a model of solvation, 2 runs (8 to 9 atoms): 61 to 290 s each on 4 vCPUs (AMD EPYC).", "vibrations by B3LYP-D4 in C-PCM water, in PySCF, 2 runs (8 to 9 atoms): 72 to 174 s each on 4 vCPUs (AMD EPYC)."]}